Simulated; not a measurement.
{"formula": "Ag2BeSiTe4", "space_group": "I-4", "property": "band gap under pressure", "method": {"name": "r²SCAN+rVV10, from cells of slightly less and more volume with the shape and atoms relaxed, at 0 K", "program": "dft", "known_error": "In our tests of r²SCAN on nine mostly stiff crystals without moments, the gap's dE/d ln V was on average 1.0 eV from the measured one and its dE/dP 7 meV per GPa, though a soft crystal's error per GPa can be many times that."}, "notes": ["The slopes leave out spin–orbit coupling, which can change them.", "The remaining notes are on the crystal's structure and ground state.", "r²SCAN+rVV10 puts Cu's and Ag's filled d levels too high, so such a compound's gap is typically 0.6 to 1.1 eV too narrow, and can close.", "With spin–orbit coupling a gap in r²SCAN+rVV10 is usually too narrow, so it needn't be nearer the real one than the gap without."], "caution": "Some of these results are doubtful; see the notes after them.", "structure": {"cell": {"a": 6.233, "c": 11.372}, "sites": [["Ag", "2a", 0, 0, 0], ["Ag", "2c", 0, 0.5, 0.25], ["Be", "2b", 0, 0, 0.5], ["Si", "2d", 0, 0.5, 0.75], ["Te", "8g", 0.2118, 0.2455, 0.6205]], "relaxed_in": "r²SCAN+rVV10", "starting_structure": "a calculated one from the Alexandria database"}, "values": {"gap_slope_with_pressure_meV_per_GPa": 16.9, "gap_slope_with_log_volume_eV": -0.89, "least_direct_gap_slope_with_log_volume_eV": -2.66, "hydrostatic_bulk_modulus_GPa": 52.7}, "ground_state": {"method": "r²SCAN+rVV10", "program": "dft", "energy_above_hull_meV_per_atom": 4, "band_gap_eV": 1.25, "band_gap_with_spin_orbit_eV": 1.09, "magnetic_order": "none"}, "notes_on_the_results": {"notes": ["With 2% less and more volume (steps of 0.02 in ln V), and the shape and atoms relaxed, the pressure changes by +1.10 and −1.00 GPa, which is a bulk modulus of 52.7 GPa. Each 1% of volume changes a by 0.29% and c by 0.42%.", "The r²SCAN+rVV10 gap changes by +19 meV when squeezed and by −17 meV when stretched, so dE/d ln V is −0.89 eV and dE/dP is 16.9 meV per GPa.", "The least direct gap changes by +52 meV when squeezed and by −54 meV when stretched, so its dE/d ln V is −2.66 eV and its dE/dP is 50.4 meV per GPa.", "A slope of under 1 eV in the volume is within the method's error, so even its sign is unsure."]}, "run_times": {"this_property": ["r²SCAN+rVV10 relaxation in a fixed cell, 7 runs (8 atoms, 200 k-points): from 10 s (1 step) to 48 s (3 steps) on 16 vCPUs, summing to 2.8 min.", "r²SCAN+rVV10 single point with band energies, 3 runs (8 atoms): from 19 s (4×4×4 k-mesh, bands at 45 k-points) to 31 s (36 k-points, bands at 37 k-points) on 4 vCPUs, summing to 69 s.", "Together these used 49 vCPU-minutes."]}}